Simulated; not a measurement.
{"formula": "Ca5P8", "space_group": "C2/m", "property": "doping limits", "method": {"name": "r²SCAN supercells of the charged native defects, at one k-point, corrected for their size, and set against HSE06's band edges", "program": "VASP 6.6.1, with our DFT code for the band edges and the permittivity, and pydefect 0.10.1 for the correction", "known_error": "Where two crystals' limits differed by 0.75 eV or more, the one with the lower value had reached the higher measured carrier density in 26 of 26 p-type pairs, mostly against three oxides, and 36 of 47 n-type ones, and in wide gaps the limits can be too hopeful by 0.7 eV or more."}, "notes": ["The limits are from vacancies of Ca and P; the vacancy of a whole P₈ group; interstitial Ca and P; the antisites Ca on P and P on Ca. Net charges are in brackets, with any spin. The elements' usual charges are no guide here, so each is taken with its electrons paired at growing charges of both signs, up to one that is too great for it, and beyond 4 only as far as its ions' full charges lead. One that involves only Ca keeps its usual charge, though. Unpaired electrons are tried where one of those states has a level for them. A listed state needn't be the defect's stable one anywhere in the gap, and at a high charge may include carriers that the host traps beside it. A defect that rebuilds its bonds in a way that wasn't calculated may cost less, which would make a limit too hopeful. No group was calculated as an interstitial. The supercell has 52 atoms, and its images lie 10.9 Å apart. There, at one mean-value k-point, away from Γ, VASP relaxed 144 defect structures with PBEsol, and then, with r²SCAN, each defect's best at each charge that it held. A relaxation stops, often at its first step in the second functional, once it is predicted to gain under 4 meV more in the first or 8 meV in the second, and that gain is counted. One that runs out of steps may have up to 50 meV left. The size correction (after Kumagai and Oba) uses a static permittivity of 13.9 to 18.7 by axis.", "A limit is the Fermi level at which the first of these native defects costs nothing, and says nothing of whether a dopant dissolves or is shallow.", "The remaining notes are on the crystal's structure and ground state.", "The gap in r²SCAN is typically 20 to 30% too narrow, by our tests."], "values": {"host_band_gap_eV": 1.88, "p_type_limit_above_valence_band_eV": -0.12, "n_type_limit_below_conduction_band_eV": -0.23, "growth_for_these_limits": "the best for each doping"}, "structure": {"cell": {"a": 6.911, "b": 11.901, "c": 7.487, "beta": 108.2}, "sites": [["Ca", "2a", 0, 0, 0], ["Ca", "4g", 0, 0.325, 0], ["Ca", "4h", 0, 0.1654, 0.5], ["P", "4i", 0.2784, 0, 0.7422], ["P", "4i", 0.4475, 0, 0.3366], ["P", "8j", 0.2315, 0.3476, 0.7401]], "relaxed_in": "r²SCAN", "starting_structure": "a calculated one from the Materials Project"}, "ground_state": {"method": "r²SCAN", "program": "our DFT code", "energy_above_hull_meV_per_atom": 0, "magnetic_order": "none"}, "notes_on_the_results": {"notes": ["Aligned by the mean electrostatic potential, HSE06's valence-band top lies 0.32 eV below r²SCAN's, and its conduction-band bottom 0.15 eV above r²SCAN's, whose gap is 1.41 eV with the supercell's settings. The chemical potentials are bounded by the crystal's competing phases, calculated in our DFT code with r²SCAN at 0 K. Any lower form of its own formula is ignored.", "p-type limit: −0.12 eV, counted from the valence-band top into the gap, and so inside the band. Only with the Fermi level there would the P vacancy (3+) cost nothing. By HSE06's edges that is too near the edge to tell whether p-type doping is hindered. This is in the growth that favours p-type doping most, with chemical potentials, counted from the elements at 0 K, of −2.58 eV for Ca and −0.14 eV for P, in equilibrium with solid CaP₃ from the Materials Project.", "In that growth, with the Fermi level at the valence-band top, the formation energies, in the order in which the donors would pin it, are 0.36 eV for the P vacancy (3+), 0.37 eV for the P vacancy (2+, spin 1/2), 0.61 eV for P on Ca (3+), 0.33 eV for the P vacancy (+), 0.67 eV for P on Ca (2+, spin 1/2), 1.06 eV for interstitial P (3+), 1.71 eV for interstitial P (4+, spin 1/2), 2.80 eV for Ca on P (5+), 0.69 eV for P on Ca (+), 2.82 eV for Ca on P (4+, spin 1/2), 2.21 eV for Ca on P (3+), 1.54 eV for interstitial P (2+, spin 1/2), 10.33 eV for the P₈ vacancy (9+, spin 1/2), 9.58 eV for the P₈ vacancy (8+), 2.50 eV for interstitial Ca (2+), 9.22 eV for the P₈ vacancy (7+, spin 1/2), 1.48 eV for interstitial P (+), 9.13 eV for the P₈ vacancy (6+, spin 1), 3.73 eV for Ca on P (2+, spin 3/2), 9.46 eV for the P₈ vacancy (5+, spin 1/2), 10.04 eV for the P₈ vacancy (4+, spin 1), 3.37 eV for Ca on P (+, spin 1), 11.20 eV for the P₈ vacancy (3+, spin 1/2), 3.76 eV for interstitial Ca (+, spin 1/2) and 12.95 eV for the P₈ vacancy (2+). Where a defect costs more at a greater charge, by these energies it never takes that charge with the Fermi level in the gap. Around the P vacancy (3+), one P atom nearby moves 1.1 Å away from the site, and then has 4 P at 2.11 to 2.36 Å.", "n-type limit: −0.23 eV, counted from the conduction-band bottom into the gap, and so inside the band. Only with the Fermi level there would the Ca vacancy (2−) and Ca on P (3−) cost nothing. By HSE06's edges that is too near the edge to tell whether n-type doping is hindered. This is in the growth that favours n-type doping most, with chemical potentials, counted from the elements at 0 K, of −2.26 eV for Ca and −0.34 eV for P.", "In that growth, with the Fermi level at the conduction-band bottom, the formation energies, in the order in which the acceptors would pin it, are 0.46 eV for the Ca vacancy (2−), 0.69 eV for Ca on P (3−), 1.14 eV for Ca on P (2−, spin 1/2), 2.53 eV for the P vacancy (4−, spin 1/2), 2.28 eV for P on Ca (3−), 2.56 eV for the P vacancy (3−, spin 1), 4.27 eV for P on Ca (5−), 2.12 eV for P on Ca (2−, spin 1/2), 2.85 eV for the P vacancy (2−, spin 3/2), 1.58 eV for the Ca vacancy (−, spin 1/2), 1.95 eV for Ca on P (−), 2.05 eV for interstitial P (−), 2.09 eV for P on Ca (−) and 2.57 eV for the P vacancy (−). Where a defect costs more at a greater charge, by these energies it never takes that charge with the Fermi level in the gap. Around the Ca vacancy (2−), its 8 nearest P (at first 2.87 to 3.32 Å away) move by under 0.05 Å on average.", "The P₈ vacancy (2−), the P₈ vacancy (−), interstitial P (3−), interstitial P (2−) and P on Ca (4−) are left out, since each doesn't hold that charge here, and gives electrons to the conduction band or to distant atoms. Whether a defect holds a charge was tested only in PBEsol or r²SCAN, so a state that is left out might be held with the Fermi level between r²SCAN's band edge and HSE06's. The n-type limit lies beyond r²SCAN's own band edge, so such a state could pin the Fermi level sooner. A hole or an electron in a wide orbital that is made of a band's own states is taken to move with that band's edge from r²SCAN to HSE06. The formation energies above include that change, which is 0.30 eV for the P₈ vacancy (2+), 0.15 eV for the P₈ vacancy (3+, spin 1/2), 0.32 eV for interstitial P (2+, spin 1/2), 0.32 eV for interstitial P (4+, spin 1/2), 0.32 eV for Ca on P (2+, spin 3/2), 0.30 eV for the P vacancy (−) and 0.30 eV for P on Ca (5−)."]}, "run_times": {"this_property": ["Our DFT code, r²SCAN single point (13 atoms, 32 k-points): 10 s on 4 vCPUs (AMD EPYC).", "Our DFT code, HSE06 single point with band energies (13 atoms, 63 k-points, bands at 5 k-points): 3.4 min on 16 vCPUs (AMD EPYC).", "Our DFT code, r²SCAN single point with band energies (13 atoms, 63 k-points, bands at 4 k-points): 10 s on 4 vCPUs (AMD EPYC).", "Our DFT code, r²SCAN DFPT Γ-point phonons, permittivity and Born charges with their ground state (13 atoms, 84 k-points, further k-points of its own for the field's response): 61 s on 16 vCPUs (AMD EPYC).", "pydefect, finite-size charge corrections, 192 runs: 2 to 3 s each on 4 vCPUs, summing to 7.2 min.", "Its runs, timed or not, include those on the perfect crystal, and any on an element, but not those behind its hull of competing phases."]}}